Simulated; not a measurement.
{"series": "Monolayers with Pb on the site of a cation beside a vacancy on the site of an anion", "what_changes": "the host", "about": "These values are gathered from the members' own records, and the series may have further members that aren't given here. A pair of members is compared in the methods that have both. The methods disagree on it if two put it in opposite orders, each by more than any stated margin, and it's otherwise too close to tell if one is within that margin. Signs are counted likewise. A percentage is null where the mean size is within the margin. Agreement between methods doesn't show that they're right.", "quantities": [{"quantity": "the neutral defect's formation energy, with every element from its own phase, in eV", "methods_and_checks": ["Plane-wave DFT, of single defects or pairs in free-standing monolayers, in cells of 72 to 252 sites at Γ, with no spin–orbit coupling. Each charge's lowest shape and spin was searched for, and charged cells are corrected to a lone defect. HSE06, r²SCAN+rVV10 and rev-vdW-DF2 are relaxed on their own lattices. The screened hybrid, whose exact exchange follows the sheet's screening, is a single point on HSE06's structure. X_Y is X on a site of Y, v a vacancy, ad an adatom and i an interstitial. The levels missed their lab check, by about 15% of the gap against 12 that were measured on substrates, and ordered those no better than chance. HSE06's type of doping was right in 24 of 26 cases. No formation energy was checked against a measurement."], "members": [{"member": "Pb_B–v_N in h-BN", "note": "The defect bends or strains the whole cell, so its energies depend on the cell's size, and a substrate would change them.", "HSE06": 9.12, "r²SCAN+rVV10": 9.04, "rev-vdW-DF2": 8.73}, {"member": "Pb_In–v_Se in InSe", "HSE06": 3.16, "r²SCAN+rVV10": 3.1, "rev-vdW-DF2": 2.56}, {"member": "Pb_Sn–v_S in SnS₂", "HSE06": 1.76, "r²SCAN+rVV10": 1.99, "rev-vdW-DF2": 1.63}], "agreement": {"margin": 0.1, "all methods": {"on_each_member's_sign": {"agree": 3, "disagree": 0}, "on_each_pair's_order": {"agree": 3, "disagree": 0}}, "r²SCAN+rVV10 against HSE06": {"on_each_member's_sign": {"agree": 3, "disagree": 0}, "on_each_pair's_order": {"agree": 3, "disagree": 0}, "mean_difference": 0.03, "mean_absolute_difference_as_percent_of_the_mean_size": 2.6, "mean_absolute_difference_in_changes_between_members_as_percent_of_their_mean_size": 4.2}, "rev-vdW-DF2 against HSE06": {"on_each_member's_sign": {"agree": 3, "disagree": 0}, "on_each_pair's_order": {"agree": 3, "disagree": 0}, "mean_difference": -0.373, "mean_absolute_difference_as_percent_of_the_mean_size": 8.0, "mean_absolute_difference_in_changes_between_members_as_percent_of_their_mean_size": 6.4}}}, {"quantity": "the (+1/0) level, in eV above the middle of each method's own gap", "methods_and_checks": ["Plane-wave DFT, of single defects or pairs in free-standing monolayers, in cells of 72 to 252 sites at Γ, with no spin–orbit coupling. Each charge's lowest shape and spin was searched for, and charged cells are corrected to a lone defect. HSE06, r²SCAN+rVV10 and rev-vdW-DF2 are relaxed on their own lattices. The screened hybrid, whose exact exchange follows the sheet's screening, is a single point on HSE06's structure. X_Y is X on a site of Y, v a vacancy, ad an adatom and i an interstitial. The levels missed their lab check, by about 15% of the gap against 12 that were measured on substrates, and ordered those no better than chance. HSE06's type of doping was right in 24 of 26 cases. No formation energy was checked against a measurement."], "members": [{"member": "Pb_B–v_N in h-BN", "note": "HSE06's gap is 5.67 eV.", "HSE06": -2.97, "screened hybrid": -2.86, "r²SCAN+rVV10": -2.99, "rev-vdW-DF2": -2.61}, {"member": "Pb_In–v_Se in InSe", "note": "HSE06's gap is 2.27 eV.", "HSE06": -0.06, "screened hybrid": -0.1, "r²SCAN+rVV10": -0.24, "rev-vdW-DF2": -0.1}, {"member": "Pb_Sn–v_S in SnS₂", "note": "HSE06's gap is 2.52 eV.", "HSE06": -0.62, "screened hybrid": -0.63, "r²SCAN+rVV10": -0.62, "rev-vdW-DF2": -0.59}], "agreement": {"margin": 0.1, "all methods": {"on_each_member's_sign": {"agree": 2, "disagree": 0, "too_close_to_tell": 1}, "on_each_pair's_order": {"agree": 3, "disagree": 0}}, "screened hybrid against HSE06": {"on_each_member's_sign": {"agree": 2, "disagree": 0, "too_close_to_tell": 1}, "on_each_pair's_order": {"agree": 3, "disagree": 0}, "mean_difference": 0.02, "mean_absolute_difference_as_percent_of_the_mean_size": 4.4, "mean_absolute_difference_in_changes_between_members_as_percent_of_their_mean_size": 5.2}, "r²SCAN+rVV10 against HSE06": {"on_each_member's_sign": {"agree": 2, "disagree": 0, "too_close_to_tell": 1}, "on_each_pair's_order": {"agree": 3, "disagree": 0}, "mean_difference": -0.0667, "mean_absolute_difference_as_percent_of_the_mean_size": 5.5, "mean_absolute_difference_in_changes_between_members_as_percent_of_their_mean_size": 6.2}, "rev-vdW-DF2 against HSE06": {"on_each_member's_sign": {"agree": 2, "disagree": 0, "too_close_to_tell": 1}, "on_each_pair's_order": {"agree": 3, "disagree": 0}, "mean_difference": 0.117, "mean_absolute_difference_as_percent_of_the_mean_size": 11.8, "mean_absolute_difference_in_changes_between_members_as_percent_of_their_mean_size": 13.7}}}, {"quantity": "the (0/-1) level, in eV above the middle of each method's own gap", "methods_and_checks": ["Plane-wave DFT, of single defects or pairs in free-standing monolayers, in cells of 72 to 252 sites at Γ, with no spin–orbit coupling. Each charge's lowest shape and spin was searched for, and charged cells are corrected to a lone defect. HSE06, r²SCAN+rVV10 and rev-vdW-DF2 are relaxed on their own lattices. The screened hybrid, whose exact exchange follows the sheet's screening, is a single point on HSE06's structure. X_Y is X on a site of Y, v a vacancy, ad an adatom and i an interstitial. The levels missed their lab check, by about 15% of the gap against 12 that were measured on substrates, and ordered those no better than chance. HSE06's type of doping was right in 24 of 26 cases. No formation energy was checked against a measurement."], "members": [{"member": "Pb_B–v_N in h-BN", "note": "HSE06's gap is 5.67 eV.", "HSE06": 1.75, "screened hybrid": 1.95, "r²SCAN+rVV10": 1.39, "rev-vdW-DF2": 1.54}, {"member": "Pb_In–v_Se in InSe", "note": "HSE06's gap is 2.27 eV.", "HSE06": 0.36, "screened hybrid": 0.35, "r²SCAN+rVV10": 0.29, "rev-vdW-DF2": 0.38}, {"member": "Pb_Sn–v_S in SnS₂", "note": "HSE06's gap is 2.52 eV.", "HSE06": 1.37, "screened hybrid": 1.33, "r²SCAN+rVV10": 1.22}], "agreement": {"margin": 0.1, "all methods": {"on_each_member's_sign": {"agree": 3, "disagree": 0}, "on_each_pair's_order": {"agree": 3, "disagree": 0}}, "screened hybrid against HSE06": {"on_each_member's_sign": {"agree": 3, "disagree": 0}, "on_each_pair's_order": {"agree": 3, "disagree": 0}, "mean_difference": 0.05, "mean_absolute_difference_as_percent_of_the_mean_size": 7.2, "mean_absolute_difference_in_changes_between_members_as_percent_of_their_mean_size": 17.3}, "r²SCAN+rVV10 against HSE06": {"on_each_member's_sign": {"agree": 3, "disagree": 0}, "on_each_pair's_order": {"agree": 3, "disagree": 0}, "mean_difference": -0.193, "mean_absolute_difference_as_percent_of_the_mean_size": 16.7, "mean_absolute_difference_in_changes_between_members_as_percent_of_their_mean_size": 20.9}, "rev-vdW-DF2 against HSE06": {"on_each_member's_sign": {"agree": 2, "disagree": 0}, "on_each_pair's_order": {"agree": 1, "disagree": 0}, "mean_difference": -0.095, "mean_absolute_difference_as_percent_of_the_mean_size": 10.9, "mean_absolute_difference_in_changes_between_members_as_percent_of_their_mean_size": 16.5}}}]}